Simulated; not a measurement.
{"formula": "Sr2CaS3", "space_group": "P-3m1", "property": "lattice thermal conductivity", "of": {"temperature_K": 600}, "method": {"name": "the phonons' Boltzmann equation with three-phonon, four-phonon and isotope scattering, and wave-like tunnelling between branches, on forces from r²SCAN+rVV10", "program": "The DFT code, phono3py 4.13 and FourPhonon 1.3, with our own scripts for the force constants", "known_error": "In our test of r²SCAN near 300 K on 44 crystals that are bonded in three dimensions, it lay typically 13% above single crystals' measured values and 50% above polycrystals', and one in ten was off by a factor of 2."}, "notes": ["Sr and Ca are ordered here on sites with like surroundings, over which a real sample may mix them at random. The conductivity is the ordered model's. Scattering by disorder is left out, so the disordered alloy's may be several times lower, above all where it mixes unlike masses.", "The conductivity is a mean over directions, for the perfect lattice as it is at 0 K, whether or not that survives to this temperature.", "The force constants were fitted to the forces in 124 randomly displaced supercells, with Born charges found by perturbation theory with r²SCAN.", "The strongest bonds set the cubic forces' share, which says little of a loosely held atom.", "The carriers' medians are weighted by the heat that each mode carries, and that of the free path needn't be the product of the other two. These medians follow whichever modes still carry the heat, so more scattering can raise them.", "Branches are counted from the lowest at each wavevector.", "The phonons' mesh has 2,023 wavevectors, and a listed mode's share of the heat is that of all its equivalent wavevectors together. The modes nearest Γ also stand for the longer waves that the mesh misses, so their shares, and those of the lowest frequencies, depend on the mesh.", "Tunnelling between branches is in the conductivity, and is left out of the shares of the heat and of the medians.", "An element's sites are numbered in the order in which the structure lists them.", "Wavevectors q are in the reciprocal axes of the conventional cell.", "The remaining notes are on the crystal's structure and ground state.", "The gap in r²SCAN+rVV10 is typically 20 to 30% too narrow, by our tests."], "values": {"conductivity_W_per_m_K": 3.9, "conductivity_by_axis_W_per_m_K": {"a": 4.1, "b": 4.1, "c": 3.6}, "isotopically_pure_conductivity_W_per_m_K": 3.9, "conductivity_in_100_nm_grains_W_per_m_K": 2.8, "conductivity_by_axis_within_one_100_nm_grain_W_per_m_K": {"a": 3.1, "b": 3.1, "c": 2.3}, "frequency_below_which_heat_is_carried_in_100_nm_grains_cm-1": {"50%": 86, "90%": 179}, "percent_of_heat_by_the_lowest_three_branches_in_100_nm_grains": 62, "lattice_thermal_diffusivity_mm2_per_s": 2.5, "isochoric_heat_capacity_MJ_per_m3_K": 1.58, "heat_carriers": {"median_free_path_nm": 17, "median_speed_km_per_s": 2.7, "median_lifetime_ps": 5.9, "percent_of_heat_capacity_that_carries_half_the_heat": 1.9}, "frequency_below_which_heat_is_carried_cm-1": {"50%": 67, "90%": 157}, "percent_of_heat_by_frequency_cm-1": {"0 to 25": 16, "25 to 50": 21, "50 to 75": 18, "75 to 100": 18, "100 to 125": 9, "125 to 150": 7, "150 to 175": 4, "175 to 200": 2, "200 to 225": 1, "over 225": 4}, "percent_of_heat_by_branch": {"1": 32, "2": 20, "3": 19, "4": 4, "5": 5, "6": 3, "7 to 18": 16}, "modes_that_carry_the_most_heat": [{"branch": 2, "at": "q = (1/17, 0, 1/7)", "equivalent_wavevectors": 6, "frequency_cm-1": 21, "speed_km_per_s": 2.9, "lifetime_ps": 150, "percent_of_heat": 4.1}, {"branch": 1, "at": "q = (1/17, 0, 1/7)", "equivalent_wavevectors": 6, "frequency_cm-1": 21, "speed_km_per_s": 2.9, "lifetime_ps": 140, "percent_of_heat": 4.0}, {"branch": 3, "at": "q = (0, 0, 1/7)", "equivalent_wavevectors": 2, "frequency_cm-1": 25, "speed_km_per_s": 5.3, "lifetime_ps": 96, "percent_of_heat": 3.4}, {"branch": 1, "at": "q = (1/17, 1/17, 0)", "equivalent_wavevectors": 6, "frequency_cm-1": 28, "speed_km_per_s": 2.9, "lifetime_ps": 120, "percent_of_heat": 2.9}, {"branch": 3, "at": "q = (1/17, 0, 0)", "equivalent_wavevectors": 6, "frequency_cm-1": 30, "speed_km_per_s": 5.7, "lifetime_ps": 14, "percent_of_heat": 1.9}, {"branch": 1, "at": "q = (2/17, 1/17, 1/7)", "equivalent_wavevectors": 12, "frequency_cm-1": 43, "speed_km_per_s": 2.7, "lifetime_ps": 45, "percent_of_heat": 1.6}, {"branch": 3, "at": "q = (0, 1/17, 1/7)", "equivalent_wavevectors": 6, "frequency_cm-1": 39, "speed_km_per_s": 5.4, "lifetime_ps": 16, "percent_of_heat": 1.5}, {"branch": 1, "at": "q = (0, 1/17, 1/7)", "equivalent_wavevectors": 6, "frequency_cm-1": 22, "speed_km_per_s": 3.4, "lifetime_ps": 35, "percent_of_heat": 1.3}], "heat_capacity_weighted_anharmonic_linewidth_percent_of_frequency": 2.4, "that_linewidth_without_four_phonon_scattering_percent": 1.3, "cubic_forces_at_classical_thermal_displacements_percent_of_harmonic": 24, "four_phonon_percent_of_heat_carrying_phonons_scattering": 13, "tunnelling_percent_of_conductivity": 4}, "structure": {"cell": {"a": 4.173, "c": 10.232}, "sites": [["Sr", "2d", "1/3", "2/3", 0.3278], ["Ca", "1a", 0, 0, 0], ["S", "1b", 0, 0, 0.5], ["S", "2d", "1/3", "2/3", 0.845]], "relaxed_in": "r²SCAN+rVV10", "starting_structure": "a calculated one from the Open Quantum Materials Database"}, "ground_state": {"method": "r²SCAN+rVV10", "program": "dft", "energy_above_hull_meV_per_atom": 12, "magnetic_order": "none"}, "notes_on_the_results": {"notes": ["The conductivity would be 18% higher without four-phonon scattering, and 1% lower in the relaxation-time approximation.", "Our own correction for the longest sound waves, which phono3py's mesh samples poorly, gives 8% of the conductivity.", "The grains' walls are taken to scatter every phonon. The conductivity in grains includes 0.16 W/(m K) of tunnelling, which was calculated again with the walls' scattering added to the modes' widths. The values by axis within one grain include tunnelling.", "Tunnelling isn't calculated again for the mean values without four-phonon scattering and with one isotope of each element, but is held at 0.16 W/(m K).", "By the fitted force constants, the lowest optical mode at Γ is 95 cm⁻¹, moving the atoms mostly perpendicular to c, with 90% of its kinetic energy on Sr; and the lowest mode of the waves that double the cell, at A, is 54 cm⁻¹, moving the atoms mostly perpendicular to c, with 78% of its kinetic energy on Sr and 22% on S (14% on S1). A mode can be low because its atoms are heavy, so these shares needn't show which atom is held most loosely.", "A separate calculation of its harmonic spectrum, by frozen waves, found no imaginary mode at its own wavevectors."]}, "run_times": {"this_property": ["Drawing of randomly displaced supercells: 1 s on 4 vCPUs (AMD EPYC).", "r²SCAN+rVV10 single point, 72 runs: from 5 s (30 atoms, 8 k-points) to 19 s (30 atoms, 36 k-points) on 16 vCPUs, summing to 9.7 min.", "r²SCAN+rVV10 single point, 56 runs: from 11 s (18 atoms, 18 k-points) to 19 s (24 atoms, 12 k-points) on 4 vCPUs (AMD EPYC), summing to 13 min.", "r²SCAN DFPT permittivity and Born charges with their ground state (6 atoms, 72 k-points, further k-points of its own for the field's response): 18 s on 4 vCPUs (AMD EPYC).", "phono3py and FourPhonon, phonon Boltzmann transport with three-phonon scattering and randomly sampled four-phonon processes, after a fit of force constants to given forces (6 atoms, 2,023 three-phonon q-points): 3.4 min on 16 vCPUs (AMD EPYC).", "Together these used 4.4 vCPU-hours."]}}